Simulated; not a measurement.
{"formula": "Bi3MnO7", "space_group": "Pm", "property": "Bader charges", "method": {"name": "r²SCAN+U (U = 1.7 eV on Mn), with Bader's analysis of the density", "program": "our DFT code", "known_error": "In our tests on over 100 crystals, our DFT code's and VASP's mean charges of an element differed by 0.01 e in the median, and by about 0.3 e at most, in perchlorates, where our DFT code's match a calculation with all the electrons."}, "notes": ["Sites are numbered by element in the order of the structure's list, and are given only where an element's atoms differ by 0.05 e or more.", "A Bader charge is not an oxidation state: in a salt it's usually smaller, and in an alloy it also counts how the atoms share the space.", "Our own script averages the atoms' charges, and gives any maximum of the density on a bond between two like atoms of a non-metal or metalloid to those atoms.", "The values leave out spin–orbit coupling.", "The remaining notes are on the crystal's structure and ground state.", "In our tests on oxides, the gap in r²SCAN with a U missed measured ones by 0.5 eV on average, and was about as often too wide as too narrow.", "r²SCAN+U can choose the wrong magnetic order, or give one to a crystal that really has none."], "caution": "The crystal's structure or ground state is in some doubt; see the notes after the results.", "values": {"mean_charges_e": {"Bi": 2.07, "Mn": 2.02, "O": -1.18}, "charges_of_unlike_sites_e": {"Bi1": 2.01, "Bi2": 1.99, "Bi3": 2.03, "Bi4": 2.54, "Bi5": 1.93, "O1": -1.26, "O2": -1.16, "O3": -1.28, "O4": -1.18, "O5": -1.11, "O6": -1.16, "O7": -1.15, "O8": -1.18, "O9": -1.19, "O10": -1.14}, "mean_basin_volumes_Å3": {"Bi": 17.3, "Mn": 7.0, "O": 13.3}}, "structure": {"cell": {"a": 6.487, "b": 7.452, "c": 6.576, "beta": 106.5}, "sites": [["Bi", "1a", 0, 0, 0], ["Bi", "1a", 0.4125, 0, 0.5178], ["Bi", "1b", 0.4147, 0.5, 0.5872], ["Bi", "1b", 0.923, 0.5, 0.014], ["Bi", "2c", 0.8635, 0.2435, 0.4503], ["Mn", "2c", 0.4406, 0.2568, 0.0296], ["O", "1a", 0.0234, 0, 0.3417], ["O", "1a", 0.3844, 0, 0.0758], ["O", "1a", 0.768, 0, 0.6178], ["O", "1b", 0.0367, 0.5, 0.3376], ["O", "1b", 0.4772, 0.5, 0.9599], ["O", "1b", 0.7731, 0.5, 0.694], ["O", "2c", 0.1381, 0.2891, 0.9887], ["O", "2c", 0.3916, 0.2173, 0.7351], ["O", "2c", 0.5145, 0.2882, 0.3333], ["O", "2c", 0.7539, 0.2448, 0.0814]], "relaxed_in": "r²SCAN+U (U = 1.7 eV on Mn)", "starting_structure": "a calculated one from the Alexandria database"}, "ground_state": {"method": "r²SCAN+U", "program": "our DFT code", "energy_above_hull_meV_per_atom": 54, "magnetic_order": "antiferromagnetic"}, "notes_on_the_results": {"notes": ["The remaining notes are on the crystal's structure and ground state.", "The crystal's relaxation began in space group C222_1 with 22 atoms in the primitive cell, and didn't keep that symmetry.", "Against the structure on which the magnetic orders were first compared, the lowest one's relaxation strains the crystal by up to 1.9% and shifts atoms by up to 0.87 Å.", "The ground state's band edges weren't searched for again with spin–orbit coupling, so its gap with that may be too wide."]}, "run_times": {"this_property": ["Our DFT code, r²SCAN+U single point with Bader charges (44 atoms, 75 k-points, spin-polarised): 3.1 min on 16 vCPUs (AMD EPYC)."]}}